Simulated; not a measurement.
{"formula": "EuAg5", "space_group": "P6/mmm", "property": "electric field gradients and quadrupole couplings", "method": {"name": "r²SCAN", "program": "dft", "known_error": "In our tests on 74 crystals, none a known magnet or with a U, 83 quadrupole couplings lay typically 10% from the measured ones, but small ones can be far off, and in four salts with nearly degenerate d orbitals Fe's Mössbauer splittings were mostly 1.6 to 3 times too large."}, "notes": ["The gradients are for atoms at rest. Vzz is the tensor's principal value of largest size. A coupling is the size of eQVzz/h, for the isotope's tabulated quadrupole moment Q (Stone, IAEA, INDC(NDS)-0833, 2021). A site's number counts its element's sites in the structure's order.", "Spin–orbit coupling is left out, which can move the gradients at and beside Eu. In our tests it moved some heavy elements' by next to nothing, and Bi's in Bi₂Se₃ by over half.", "We haven't compared a gradient at Eu with measurement, so the known error doesn't cover it.", "The gradients are those of the magnetic state, whose order, uneven filling of the orbitals or slight distortion can give a site a gradient or an asymmetry that the structure's symmetry forbids. Where it makes a site's atoms differ, the largest is given. An NQR line leaves out the hyperfine field of that order, which would split it.", "The remaining notes are on the crystal's structure and ground state.", "r²SCAN puts Eu's filled 4f levels too high, which narrows the gap of a compound of divalent Eu or closes it, and its volume can be 5% too small.", "r²SCAN can choose the wrong magnetic order in a metal."], "caution": "Some of these results are doubtful; see the notes after them.", "structure": {"cell": {"a": 5.635, "c": 4.629}, "sites": [["Eu", "1a", 0, 0, 0], ["Ag", "2c", "1/3", "2/3", 0], ["Ag", "3g", 0.5, 0, 0.5]], "relaxed_in": "r²SCAN", "starting_structure": "a measured one from the Crystallography Open Database"}, "values": {"sites": {"Eu": {"Vzz_1e21_V_per_m2": 8.78, "asymmetry": 0.0, "Vzz_axis": "along c", "isotope": "151Eu", "quadrupole_coupling_size_MHz": 192, "highest_NQR_line_MHz": 57.5}, "Ag1": {"Vzz_1e21_V_per_m2": -8.18, "asymmetry": 0.0}, "Ag2": {"Vzz_1e21_V_per_m2": 8.64, "asymmetry": 0.66}}}, "ground_state": {"method": "r²SCAN", "program": "dft", "energy_above_hull_meV_per_atom": 0, "magnetic_order": "ferromagnetic"}, "notes_on_the_results": {"notes": ["At Ag1 and Ag2, a coarser mesh of k-points may change the gradient by up to a quarter, or by 0.04 × 10²¹ V/m² where it is small."]}, "run_times": {"this_property": ["r²SCAN single point with electric field gradients, 2 runs (6 atoms, spin-polarised): 43 s (2,016 k-points) and 54 s (4,050 k-points) on 16 vCPUs (AMD EPYC)."]}}